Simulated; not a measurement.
{"formula": "CaMg(CO3)2", "space_group": "R-3", "property": "the electronic and static permittivities, Born charges and optical vibrations at Γ", "method": {"name": "the dielectric response, starting from the crystal as relaxed in PBEsol", "program": "our DFT code", "run_in": "PBEsol", "as_run": ["Our DFT code calculated the response to a field and the vibrations at Γ by perturbation theory in PBEsol, for the relaxed crystal."], "by_quantity": ["birefringence: PBEsol, of the electrons alone, at long wavelengths; in size", "refractive index: PBEsol, of the electrons alone, at long wavelengths"], "in_general": "Perturbation theory gives the electronic permittivity and, except in most magnets, the Born charges. Where it can't take the ground state's functional, another stands in. Harmonic vibrations give the ions' part. Against measurements, r²SCAN's electronic permittivity was typically 5% off (HSE06's 2%), at worst 31% high or 66% low, and the top frequency 3%. Across 120 crystals, r²SCAN's static permittivity was typically 4% off below 20, and 21% above. Our DFT code gives the electrons' response and force constants. A repeat uses VASP. Our own scripts take slopes where runs give only forces or Berry phases, impose symmetry and sum rules, find the modes, and apply Gonze and Lee's formulas."}, "notes": ["Our DFT code calculated the response to a field and the vibrations at Γ by perturbation theory in PBEsol, for the relaxed crystal."], "values": {"electronic_permittivity": 2.82, "static_permittivity": 7.9, "refractive_index": 1.679, "birefringence": 0.189, "lowest_optical_vibration_at_Γ_in_cm⁻¹": 149, "highest_vibration_at_Γ_without_the_longitudinal_shift_in_cm⁻¹": 1437, "highest_vibration_at_Γ_with_the_longitudinal_shift_in_cm⁻¹": 1562}, "structure": {"cell": {"a": 4.812, "c": 15.891}, "sites": [["Ca", "3a", 0, 0, 0], ["Mg", "3b", 0, 0, 0.5], ["C", "6c", 0, 0, 0.2429], ["O", "18f", 0.0319, 0.2824, 0.244]], "relaxed_in": "PBEsol", "starting_structure": "a measured one from the Crystallography Open Database"}, "notes_on_the_results": {"notes": ["Electronic permittivity ε∞, with the ions held: 3.03 in the plane of a and b and 2.41 along c, with a mean of 2.82. Well below the gap and above the vibrations, the mean gives a refractive index of 1.679, and the birefringence is 0.189, with the lower index for a field along c.", "Born charges in e, as means over directions: Ca +2.48, Mg +2.26, C +2.20 (principal values +0.37, +3.11 and +3.11), O −1.52 (principal values −2.49, −1.28 and −0.80).", "Static permittivity, with the ions free and the cell held: 8.54 in the plane of a and b and 6.74 along c, with a mean of 7.94. Of the 5.12 that the ions add to the mean, 1.43 comes from the vibration at 149 cm⁻¹ (kinetic energy 61% O and 35% Ca), 1.28 from that at 346 cm⁻¹ (63% Mg and 31% O) and 0.93 from that at 150 cm⁻¹ (69% O and 25% Ca). The polar vibrations' mean frequency, weighted by what each adds and taken over inverse squares, is 199 cm⁻¹.", "Optical vibrations at Γ, without the longitudinal shift, run from 149 to 1437 cm⁻¹, and number 27. The lowest one's kinetic energy is 61% O and 35% Ca, and the highest one's 74% C and 26% O. With the field that a long polar wave brings, the highest frequency in any direction is 1562 cm⁻¹."]}, "run_times": {"this_calculation": ["Our DFT code, PBEsol DFPT Γ-point phonons, permittivity and Born charges with their ground state (10 atoms, 98 k-points): 25 s on 16 vCPUs (Intel Xeon)."]}}